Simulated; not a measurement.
{"formula": "CdBeS2", "space_group": "I-42d", "property": "effective masses", "method": {"name": "r²SCAN without spin–orbit coupling or phonons, as the bare bands' conductivity masses, averaged over each edge's carriers at 300 K", "program": "The DFT code and BoltzTraP2 26.3.1", "known_error": "In our tests against HSE06 with spin–orbit coupling, r²SCAN's mean masses were 8% off for the electrons of 12 semiconductors and 13% off for the holes of nine, which were mostly too light."}, "notes": ["A carrier's mass is the harmonic mean over directions.", "The distance to the next band is the least at one k-point, among the states within 0.1 eV of the edge.", "The remaining notes are on the crystal's structure and ground state.", "The gap in r²SCAN is typically 20 to 30% too narrow, by our tests."], "values": {"electron_mass_mₑ": 0.3, "electron_masses_by_direction_mₑ": {"in the ab plane": 0.28, "along c": 0.34}, "electron_density_of_states_mass_mₑ": 0.29, "effective_density_of_conduction_states_at_300_K_per_cm3": 3.9e+18, "conduction_bottom_at": "Γ", "distance_to_the_next_conduction_band_eV": 0.45, "hole_mass_mₑ": 0.87, "hole_masses_by_direction_mₑ": {"in the ab plane": 0.93, "along c": 0.77}, "hole_density_of_states_mass_mₑ": 0.95, "effective_density_of_valence_states_at_300_K_per_cm3": 2.3e+19, "valence_top_at": "Γ", "distance_to_the_next_valence_band_eV": 0.07}, "structure": {"cell": {"a": 5.47, "c": 10.183}, "sites": [["Cd", "4a", 0, 0, 0], ["Be", "4b", 0, 0, 0.5], ["S", "8d", 0.3137, 0.25, 0.125]], "relaxed_in": "r²SCAN", "starting_structure": "a calculated one from the Alexandria database"}, "ground_state": {"method": "r²SCAN", "program": "dft", "energy_above_hull_meV_per_atom": 36, "magnetic_order": "none"}, "run_times": {"this_property": ["r²SCAN single point with band energies, 3 runs (8 atoms, 75 k-points): from 7 s (bands at 41 k-points) to 14 s (bands at 150 k-points) on 4 vCPUs (AMD EPYC), summing to 30 s.", "r²SCAN single point with band energies, 3 runs (8 atoms, 75 k-points): from 8 s to 11 s (both of those: bands at 320 k-points) on 16 vCPUs (AMD EPYC), summing to 29 s.", "BoltzTraP2, band interpolation and Boltzmann transport (8 atoms, 5 bands, 469 irreducible k-points): 18 s on 4 vCPUs (AMD EPYC).", "Together these used 11 vCPU-minutes."]}}